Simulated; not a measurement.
{"formula": "TiCu6Be6", "space_group": "Immm", "property": "orbital make-up of the electronic states", "method": {"name": "r²SCAN, with Löwdin's projections of the states", "program": "our DFT code", "known_error": "In our tests on 61 crystals, our DFT code and VASP agreed within 0.05 eV on a centre and 1 point on a share nine times in ten, but another choice of orbitals often changes a share by 10 to 60% of itself, and typically moves a centre by 0.1 eV, or by 0.3 for an early metal's d and 0.7 for a metal's p."}, "notes": ["Our DFT code projects the states on free atoms' orbitals, made orthogonal by Löwdin's method, and our own script averages over energy, so counts and shares are approximate.", "A shell's centre is the mean energy of the middle 80% of its filled states, over all its element's atoms, and its marks are the means around their 10% and 90% points. Its count includes its share of the bonds, so a formally empty shell has one too.", "Energies are from the Fermi level, and states are counted down to −12 eV, or −17 for Ti 3d. A shell may have gaps between its marks, so its centre is a mean and needn't be a level. Weight in a distant band can pull a mark far out, and the centre too.", "Densities of states are of both spins, and are converged to about 5%, except beside narrow peaks and in dips. Those at the Fermi level are averaged over about 0.1 eV, so beside a steep edge they take in its tail."], "caution": "Some of these results are doubtful; see the notes after them.", "values": {"filled_shells": {"Ti 3d": {"electrons_per_atom": 2.8, "centre_eV": -1.83, "lower_mark_eV": -5.1, "upper_mark_eV": -0.1}, "Cu 3d": {"electrons_per_atom": 9.6, "centre_eV": -3.63, "lower_mark_eV": -4.8, "upper_mark_eV": -2.3}}, "states_at_the_fermi_level_per_eV_per_atom": 0.47, "mean_states_per_eV_per_atom_in_ranges_from_the_fermi_level": {"−1.5 to 0 eV": 0.39, "−0.3 to 0 eV": 0.4, "0 to 0.3 eV": 0.44, "0 to 1.5 eV": 0.34}, "shares_at_the_fermi_level_percent": {"Ti 3d": 35, "Cu 3d": 18, "the rest": 47}, "states_at_the_fermi_level_per_eV_per_atom_of_its_element": {"Ti 3d": 2.15, "Cu 3d": 0.19}}, "structure": {"cell": {"a": 4.348, "b": 7.758, "c": 7.794}, "sites": [["Ti", "2a", 0, 0, 0], ["Cu", "4g", 0, 0.3466, 0], ["Cu", "4h", 0, 0.3099, 0.5], ["Cu", "4i", 0, 0, 0.3469], ["Be", "4j", 0.5, 0, 0.2304], ["Be", "8k", 0.25, 0.25, 0.25]], "relaxed_in": "r²SCAN", "starting_structure": "a calculated one from the Alexandria database"}, "ground_state": {"method": "r²SCAN", "program": "our DFT code", "energy_above_hull_meV_per_atom": 11, "magnetic_order": "none"}, "notes_on_the_results": {"notes": ["Within 1.5 eV of the Fermi level the density of states, per eV and atom and averaged over about 0.1 eV, is highest (0.47) at the Fermi level. Within 1.5 eV of the Fermi level it is lowest (0.18) at +0.95 eV.", "The rest of the states lies in shells that aren't named, such as most elements' outer s, or in no orbital, as between the atoms. At the Fermi level it is so large that the named shells are a poor description. Most metals' empty p shells aren't projected on, so their neighbours' counts and shares take in part of that weight."]}, "run_times": {"this_property": ["Our DFT code, r²SCAN single point with density of states (13 atoms, 9×9×9 k-mesh, 17×17×17 k-mesh for the density of states): 50 s on 16 vCPUs (Intel Xeon)."]}}